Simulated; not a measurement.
{"material": "amorphous Ti₀.₇Al₀.₃O₁.₈₅ on Si₃Ge", "family": "amorphous insulators on silicon, germanium and other cubic channels", "design": {"channel": "Si3Ge", "host": "Ti", "guest": "Al", "share": 0.3, "nitrogen": 0}, "what": "one periodic stack of amorphous Ti₀.₇Al₀.₃O₁.₈₅ and Si₃Ge(001), with two interfaces", "formula": "Al12Ti28Ge24O90Si64", "method": "A stack is periodic, with two abrupt interfaces on Si₃Ge(001), and has no native oxide, interlayer, hydrogen or fixed charge. The insulator has just enough extra anions to take the electrons of the faces' cut bonds. The channel is an unstrained, ordered cell of eight atoms, and not a random alloy. The insulator was melted and quenched between the faces by the learned potential PET-MAD, with every mass set to 25 u, under restraints that keep the channel whole, its back bonds free of anions, the anions apart and the film unpolarised. Then r²SCAN relaxed it for up to about eight steps at one k-point, with the channel's inner planes held, and lined up the two sides by the potentials at their atoms. The insulator's edges are medians over 6 cells of the glass alone, which PET-MAD quenched and r²SCAN relaxed. They are from PBE0 with 1/ε∞ of exact exchange, in one snapshot of PET-MAD's zero-point and 300 K vibrations. The channel's edges are HSE06's at r²SCAN's lattice, with the valence edge raised as spin–orbit coupling raises r²SCAN's. The code is our DFT code, but for the channel's lattice and spin–orbit shift and the glass's ε∞, which are VASP's.", "check_against_measurements": {"summary": "This method failed its check, against internal photoemission from one group on 12 channels and photoemission from seven groups on silicon. Between channels, a change in the insulator's conduction edge over the channel's valence edge was 0.68 eV off (root mean square), where 0.5 was allowed and predicting no change gives 0.70. A change of insulator was 0.69 eV off for electrons, against 0.64, and 0.87 for holes, against 0.92. Without silica, both were about twice as far off as predicting no change. Against internal photoemission, the conduction edges of insulators other than silica lay 0.5 eV too low on silicon, on average, and 0.5 eV too high on germanium. Barriers for holes were 0.7 eV too high on average, and Al₂O₃'s and HfO₂'s on silicon 0.9 to 2.3 eV too high. Nine of the alloy channels weren't compared, SiGe among them. The channel's gap, which the barrier for electrons subtracts, is unchecked, as are the density, the permittivity and the bonds.", "properties": {}}, "caveats": ["The potential feels no long-range field, and it sets where the ions near the interface end up, and so the interface's dipole. Melting eight pairs again in r²SCAN moved their mean barriers by up to 0.7 eV, and the standard errors leave that out.", "A stack has a gap if r²SCAN gives it over 0.3 eV at its one k-point. The others are averaged in, and the mean is unsound if they are the majority.", "By our own rule, a cell is partly crystallised if its cations' strongest Bragg peak is over half a perfect crystal's. Glassy ones have 0.15 to 0.4 of it, and some lie between.", "The hybrid's gaps of these glasses can miss those of real films by about 2 eV either way. Silica's is 9.9 eV against a measured 8.9 (Afanas'ev and Stesmans, 2000)."], "against_photoemission": "This very pair wasn't compared. In the check's TiO₂ on Si, the barrier for holes is 1.13 eV above one group's measured value. This design may miss by another amount.", "this_stack": {"electron_barrier_ev": null, "hole_barrier_ev": null, "r2scan_gap_at_one_k_point_ev": 0.183}, "mean_of_all_stacks": {"electron_barrier_ev": null, "hole_barrier_ev": null, "percent_with_a_gap": 20.0}, "partly_crystallised": false, "strongest_bragg_peak_of_the_cations": 0.213, "mean_atom_of_the_channel_faces": {"bonds_to_insulator_anions": 2.0, "bonds_to_insulator_cations": 0.0, "bonds_along_the_face": 0.0, "share_with_under_four_bonds": 0.062}, "largest_force_left_ev_angstrom": 0.348, "quench_ps": 14.4, "structure_from_learned_potential": {"lattice_angstrom": [[10.99, 0.0, 0.0], [0.0, 10.99, 0.0], [0.0, 0.0, 30.498]], "sites_fractional": [["Si", 0.0074, 0.0221, 0.4534], ["Si", 0.218, 0.2217, 0.453], ["Si", 0.0054, 0.5123, 0.4449], ["Si", 0.211, 0.7157, 0.4489], ["Si", 0.5054, 0.0255, 0.4566], ["Si", 0.71, 0.2378, 0.4523], ["Si", 0.5214, 0.5119, 0.4496], ["Si", 0.7245, 0.716, 0.447], ["Ge", 0.1205, 0.3669, 0.4058], ["Si", 0.3665, 0.1238, 0.4085], ["Ge", 0.1113, 0.8721, 0.4084], ["Si", 0.3695, 0.62, 0.4083], ["Ge", 0.6167, 0.372, 0.4022], ["Si", 0.8678, 0.1335, 0.4102], ["Ge", 0.6101, 0.8714, 0.411], ["Si", 0.87, 0.6235, 0.4015], ["Si", 0.993, 0.2464, 0.361], ["Ge", 0.2468, 0.9949, 0.3621], ["Si", 0.9954, 0.7499, 0.3595], ["Ge", 0.2502, 0.4949, 0.3609], ["Si", 0.4904, 0.2438, 0.3603], ["Ge", 0.7464, 0.9981, 0.364], ["Si", 0.4926, 0.7469, 0.3622], ["Ge", 0.7479, 0.4955, 0.358], ["Si", 0.1236, 0.1264, 0.3153], ["Si", 0.3764, 0.3736, 0.3153], ["Si", 0.1236, 0.6264, 0.3153], ["Si", 0.3764, 0.8736, 0.3153], ["Si", 0.6236, 0.1264, 0.3153], ["Si", 0.8764, 0.3736, 0.3153], ["Si", 0.6236, 0.6264, 0.3153], ["Si", 0.8764, 0.8736, 0.3153], ["Si", 0.9986, 0.0014, 0.2713], ["Si", 0.2514, 0.2486, 0.2713], ["Si", 0.9986, 0.5014, 0.2713], ["Si", 0.2514, 0.7486, 0.2713], ["Si", 0.4986, 0.0014, 0.2713], ["Si", 0.7514, 0.2486, 0.2713], ["Si", 0.4986, 0.5014, 0.2713], ["Si", 0.7514, 0.7486, 0.2713], ["Ge", 0.1236, 0.3736, 0.2262], ["Si", 0.3764, 0.1264, 0.2262], ["Ge", 0.1236, 0.8736, 0.2262], ["Si", 0.3764, 0.6264, 0.2262], ["Ge", 0.6236, 0.3736, 0.2262], ["Si", 0.8764, 0.1264, 0.2262], ["Ge", 0.6236, 0.8736, 0.2262], ["Si", 0.8764, 0.6264, 0.2262], ["Si", 0.9986, 0.2486, 0.1802], ["Ge", 0.2514, 0.0014, 0.1802], ["Si", 0.9986, 0.7486, 0.1802], ["Ge", 0.2514, 0.5014, 0.1802], ["Si", 0.4986, 0.2486, 0.1802], ["Ge", 0.7514, 0.0014, 0.1802], ["Si", 0.4986, 0.7486, 0.1802], ["Ge", 0.7514, 0.5014, 0.1802], ["Si", 0.1236, 0.1264, 0.1351], ["Si", 0.3764, 0.3736, 0.1351], ["Si", 0.1236, 0.6264, 0.1351], ["Si", 0.3764, 0.8736, 0.1351], ["Si", 0.6236, 0.1264, 0.1351], ["Si", 0.8764, 0.3736, 0.1351], ["Si", 0.6236, 0.6264, 0.1351], ["Si", 0.8764, 0.8736, 0.1351], ["Si", 0.9937, 0.0029, 0.0913], ["Si", 0.2562, 0.2469, 0.0889], ["Si", 0.9994, 0.5021, 0.0884], ["Si", 0.2505, 0.7509, 0.0916], ["Si", 0.5066, 0.991, 0.0915], ["Si", 0.749, 0.2515, 0.0899], ["Si", 0.4965, 0.5022, 0.0929], ["Si", 0.7559, 0.7517, 0.0878], ["Ge", 0.13, 0.3769, 0.0438], ["Si", 0.383, 0.1081, 0.0467], ["Ge", 0.0998, 0.8534, 0.049], ["Si", 0.388, 0.6363, 0.0488], ["Ge", 0.6081, 0.3706, 0.0471], ["Si", 0.871, 0.126, 0.0446], ["Ge", 0.6369, 0.8836, 0.0411], ["Si", 0.8862, 0.6348, 0.0398], ["Si", 0.0252, 0.2249, 0.0025], ["Ge", 0.2238, 0.9943, 0.0062], ["Si", 0.0224, 0.6855, 0.9762], ["Ge", 0.2537, 0.5271, 0.0012], ["Si", 0.5053, 0.2252, 0.9996], ["Ge", 0.7493, 0.026, 0.9844], ["Si", 0.5246, 0.7355, 0.9989], ["Ge", 0.7221, 0.5129, 0.0014], ["O", 0.454, 0.6112, 0.8215], ["O", 0.8433, 0.3459, 0.8096], ["O", 0.4333, 0.981, 0.8936], ["O", 0.6319, 0.4649, 0.5699], ["O", 0.4221, 0.8185, 0.771], ["O", 0.7974, 0.7665, 0.4897], ["Al", 0.4623, 0.7735, 0.623], ["O", 0.7863, 0.3529, 0.7265], ["O", 0.0112, 0.534, 0.6434], ["O", 0.3205, 0.4854, 0.9517], ["Ti", 0.4031, 0.9935, 0.6714], ["O", 0.4215, 0.311, 0.5703], ["O", 0.9508, 0.5029, 0.7313], ["O", 0.4927, 0.4306, 0.4932], ["O", 0.0465, 0.4374, 0.8015], ["O", 0.3669, 0.23, 0.8765], ["O", 0.4611, 0.0131, 0.5083], ["O", 0.9989, 0.1947, 0.7502], ["O", 0.3155, 0.0392, 0.8103], ["Al", 0.7987, 0.6977, 0.7771], ["O", 0.4977, 0.9311, 0.611], ["O", 0.2369, 0.5935, 0.6485], ["O", 0.2706, 0.2759, 0.4982], ["O", 0.6756, 0.9345, 0.5396], ["Ti", 0.3012, 0.6168, 0.849], ["O", 0.3129, 0.3463, 0.6907], ["O", 0.2295, 0.9363, 0.9501], ["Al", 0.3551, 0.8606, 0.9203], ["O", 0.3976, 0.261, 0.9664], ["Ti", 0.7086, 0.9787, 0.7996], ["O", 0.7377, 0.8788, 0.6611], ["Al", 0.9858, 0.8024, 0.703], ["O", 0.111, 0.7246, 0.7243], ["O", 0.0054, 0.8061, 0.9476], ["Ti", 0.1523, 0.028, 0.8287], ["O", 0.1075, 0.1835, 0.8474], ["O", 0.7253, 0.1363, 0.6596], ["O", 0.6278, 0.281, 0.8045], ["O", 0.821, 0.2654, 0.8935], ["O", 0.3535, 0.8159, 0.6653], ["Ti", 0.83, 0.8827, 0.5288], ["O", 0.9717, 0.7844, 0.646], ["O", 0.9795, 0.2801, 0.9566], ["O", 0.2358, 0.3603, 0.6151], ["O", 0.5136, 0.4513, 0.7524], ["O", 0.0886, 0.3741, 0.5489], ["Ti", 0.7035, 0.7186, 0.6852], ["O", 0.7717, 0.3688, 0.6368], ["Al", 0.0775, 0.9309, 0.9223], ["Ti", 0.2543, 0.3674, 0.5487], ["Al", 0.6912, 0.013, 0.6914], ["O", 0.0246, 0.336, 0.6786], ["O", 0.3118, 0.0135, 0.719], ["Al", 0.8658, 0.8921, 0.6247], ["O", 0.6203, 0.17, 0.8801], ["O", 0.9894, 0.0581, 0.9167], ["Ti", 0.6669, 0.4023, 0.77], ["O", 0.9297, 0.4397, 0.482], ["Ti", 0.4687, 0.1081, 0.8615], ["O", 0.9435, 0.6469, 0.7982], ["Ti", 0.651, 0.4835, 0.6293], ["Ti", 0.9785, 0.6554, 0.5999], ["Ti", 0.4136, 0.9786, 0.7673], ["Al", 0.6744, 0.2818, 0.925], ["Ti", 0.4864, 0.6626, 0.7679], ["O", 0.1126, 0.692, 0.5711], ["O", 0.8658, 0.7918, 0.5775], ["Al", 0.8838, 0.5097, 0.8229], ["O", 0.377, 0.6113, 0.7267], ["Ti", 0.3374, 0.4278, 0.7426], ["O", 0.5221, 0.4001, 0.6479], ["Ti", 0.1559, 0.4358, 0.6658], ["Ti", 0.8906, 0.441, 0.6759], ["Ti", 0.9305, 0.4013, 0.5415], ["Ti", 0.7732, 0.1736, 0.6042], ["Ti", 0.5702, 0.3474, 0.5369], ["O", 0.2718, 0.3474, 0.787], ["O", 0.7039, 0.3047, 0.5], ["O", 0.8544, 0.5257, 0.8776], ["O", 0.6313, 0.1818, 0.9726], ["O", 0.9798, 0.9623, 0.7017], ["O", 0.5492, 0.3834, 0.9142], ["O", 0.6188, 0.1213, 0.4584], ["O", 0.0426, 0.9676, 0.7885], ["O", 0.31, 0.7371, 0.8876], ["O", 0.9436, 0.9717, 0.498], ["O", 0.8667, 0.2689, 0.568], ["Al", 0.076, 0.5888, 0.7668], ["O", 0.1823, 0.5061, 0.7246], ["O", 0.1473, 0.9212, 0.8702], ["O", 0.5787, 0.6775, 0.643], ["O", 0.8483, 0.7472, 0.7241], ["O", 0.1634, 0.6617, 0.9895], ["O", 0.7618, 0.4133, 0.9556], ["O", 0.1063, 0.6135, 0.4622], ["O", 0.9789, 0.5591, 0.9535], ["O", 0.8925, 0.5454, 0.5679], ["O", 0.1172, 0.117, 0.4658], ["O", 0.2672, 0.7646, 0.4949], ["Ti", 0.5498, 0.0153, 0.5601], ["O", 0.4488, 0.8045, 0.9621], ["Ti", 0.9129, 0.4393, 0.9208], ["O", 0.8539, 0.0279, 0.5955], ["Ti", 0.9369, 0.3443, 0.7586], ["O", 0.6243, 0.6144, 0.4626], ["O", 0.272, 0.4519, 0.8685], ["O", 0.3918, 0.1388, 0.642], ["O", 0.6224, 0.1662, 0.5717], ["O", 0.7664, 0.0109, 0.7427], ["Ti", 0.2642, 0.678, 0.5463], ["Al", 0.7443, 0.2267, 0.8415], ["Al", 0.9864, 0.2077, 0.9012], ["O", 0.6316, 0.7014, 0.7382], ["O", 0.7419, 0.8232, 0.8071], ["O", 0.3917, 0.7227, 0.5766], ["O", 0.0411, 0.3624, 0.8856], ["O", 0.8109, 0.0872, 0.8227], ["O", 0.6166, 0.6285, 0.9816], ["O", 0.1981, 0.6291, 0.8049], ["Ti", 0.2565, 0.6851, 0.6939], ["O", 0.2862, 0.5198, 0.5338], ["O", 0.1283, 0.1222, 0.9943], ["Ti", 0.3895, 0.3024, 0.6338], ["O", 0.5374, 0.9909, 0.7075], ["Ti", 0.3913, 0.3638, 0.917], ["Ti", 0.9438, 0.0418, 0.751], ["Ti", 0.1626, 0.3519, 0.8384], ["O", 0.7725, 0.5779, 0.6656], ["O", 0.737, 0.5485, 0.7931], ["O", 0.5475, 0.03, 0.8044]]}, "structure_after_r2scan": {"lattice_angstrom": [[10.99, 0.0, 0.0], [0.0, 10.99, 0.0], [0.0, 0.0, 30.498]], "sites_fractional": [["Si", 0.0166, 0.0268, 0.4524], ["Si", 0.2264, 0.2242, 0.4515], ["Si", 0.014, 0.5212, 0.4473], ["Si", 0.2206, 0.7225, 0.4471], ["Si", 0.5114, 0.0292, 0.4537], ["Si", 0.7201, 0.2363, 0.4478], ["Si", 0.5299, 0.5139, 0.4484], ["Si", 0.7301, 0.7184, 0.4465], ["Ge", 0.1219, 0.3709, 0.4074], ["Si", 0.3705, 0.1254, 0.4069], ["Ge", 0.1157, 0.8755, 0.4076], ["Si", 0.3751, 0.6208, 0.4081], ["Ge", 0.6216, 0.3738, 0.4006], ["Si", 0.8763, 0.1325, 0.4086], ["Ge", 0.6143, 0.8723, 0.4108], ["Si", 0.8754, 0.6245, 0.4024], ["Si", 0.9972, 0.2499, 0.3604], ["Ge", 0.2491, 0.9974, 0.3608], ["Si", 0.9974, 0.7513, 0.3593], ["Ge", 0.2518, 0.4968, 0.3609], ["Si", 0.4929, 0.246, 0.3592], ["Ge", 0.7493, 0.9993, 0.3632], ["Si", 0.4957, 0.7482, 0.3616], ["Ge", 0.7527, 0.4997, 0.3576], ["Si", 0.1236, 0.1264, 0.3153], ["Si", 0.3764, 0.3736, 0.3153], ["Si", 0.1236, 0.6264, 0.3153], ["Si", 0.3764, 0.8736, 0.3153], ["Si", 0.6236, 0.1264, 0.3153], ["Si", 0.8764, 0.3736, 0.3153], ["Si", 0.6236, 0.6264, 0.3153], ["Si", 0.8764, 0.8736, 0.3153], ["Si", 0.9986, 0.0014, 0.2713], ["Si", 0.2514, 0.2486, 0.2713], ["Si", 0.9986, 0.5014, 0.2713], ["Si", 0.2514, 0.7486, 0.2713], ["Si", 0.4986, 0.0014, 0.2713], ["Si", 0.7514, 0.2486, 0.2713], ["Si", 0.4986, 0.5014, 0.2713], ["Si", 0.7514, 0.7486, 0.2713], ["Ge", 0.1236, 0.3736, 0.2262], ["Si", 0.3764, 0.1264, 0.2262], ["Ge", 0.1236, 0.8736, 0.2262], ["Si", 0.3764, 0.6264, 0.2262], ["Ge", 0.6236, 0.3736, 0.2262], ["Si", 0.8764, 0.1264, 0.2262], ["Ge", 0.6236, 0.8736, 0.2262], ["Si", 0.8764, 0.6264, 0.2262], ["Si", 0.9986, 0.2486, 0.1802], ["Ge", 0.2514, 0.0014, 0.1802], ["Si", 0.9986, 0.7486, 0.1802], ["Ge", 0.2514, 0.5014, 0.1802], ["Si", 0.4986, 0.2486, 0.1802], ["Ge", 0.7514, 0.0014, 0.1802], ["Si", 0.4986, 0.7486, 0.1802], ["Ge", 0.7514, 0.5014, 0.1802], ["Si", 0.1236, 0.1264, 0.1351], ["Si", 0.3764, 0.3736, 0.1351], ["Si", 0.1236, 0.6264, 0.1351], ["Si", 0.3764, 0.8736, 0.1351], ["Si", 0.6236, 0.1264, 0.1351], ["Si", 0.8764, 0.3736, 0.1351], ["Si", 0.6236, 0.6264, 0.1351], ["Si", 0.8764, 0.8736, 0.1351], ["Si", 0.987, 0.0049, 0.0911], ["Si", 0.2549, 0.2491, 0.0898], ["Si", 0.9992, 0.5034, 0.0888], ["Si", 0.2559, 0.7441, 0.0925], ["Si", 0.5065, 0.9909, 0.0917], ["Si", 0.75, 0.2519, 0.0906], ["Si", 0.4977, 0.5024, 0.0937], ["Si", 0.7555, 0.7534, 0.0882], ["Ge", 0.1319, 0.3809, 0.0444], ["Si", 0.3878, 0.1168, 0.0487], ["Ge", 0.1297, 0.8795, 0.0541], ["Si", 0.3926, 0.635, 0.0487], ["Ge", 0.6157, 0.3785, 0.0481], ["Si", 0.868, 0.1278, 0.0441], ["Ge", 0.64, 0.8889, 0.0417], ["Si", 0.8871, 0.6376, 0.0406], ["Si", 0.024, 0.2305, 0.0057], ["Ge", 0.2349, 0.0137, 0.0042], ["Si", 0.023, 0.6907, 0.978], ["Ge", 0.2545, 0.5306, 0.0025], ["Si", 0.509, 0.2365, 0.0032], ["Ge", 0.7474, 0.0264, 0.9845], ["Si", 0.5273, 0.7402, 0.0015], ["Ge", 0.7251, 0.5226, 0.0021], ["O", 0.4664, 0.6352, 0.8247], ["O", 0.8369, 0.3474, 0.8119], ["O", 0.4446, 0.9759, 0.8948], ["O", 0.6656, 0.4596, 0.5653], ["O", 0.4439, 0.8283, 0.7641], ["O", 0.8057, 0.7684, 0.4888], ["Al", 0.4648, 0.8035, 0.6214], ["O", 0.7383, 0.3193, 0.7363], ["O", 0.0474, 0.58, 0.6513], ["O", 0.3099, 0.4899, 0.9509], ["Ti", 0.4228, 0.023, 0.6728], ["O", 0.4449, 0.3147, 0.5678], ["O", 0.9279, 0.4643, 0.7188], ["O", 0.5082, 0.4288, 0.492], ["O", 0.0437, 0.4399, 0.7991], ["O", 0.376, 0.2228, 0.8822], ["O", 0.4667, 0.0196, 0.5057], ["O", 0.9883, 0.2072, 0.7373], ["O", 0.3416, 0.0373, 0.8131], ["Al", 0.8068, 0.6976, 0.7714], ["O", 0.5089, 0.9557, 0.6078], ["O", 0.2731, 0.6272, 0.6542], ["O", 0.2912, 0.2813, 0.4946], ["O", 0.6805, 0.9337, 0.5352], ["Ti", 0.3144, 0.6174, 0.8527], ["O", 0.3322, 0.3727, 0.6881], ["O", 0.2358, 0.9454, 0.9501], ["Al", 0.3604, 0.8626, 0.9223], ["O", 0.3984, 0.2719, 0.9709], ["Ti", 0.731, 0.9826, 0.7987], ["O", 0.7571, 0.8828, 0.6596], ["Al", 0.0029, 0.8041, 0.6993], ["O", 0.1315, 0.7405, 0.7244], ["O", 0.0149, 0.8169, 0.9515], ["Ti", 0.1744, 0.0329, 0.8278], ["O", 0.1399, 0.1935, 0.8357], ["O", 0.7665, 0.1281, 0.655], ["O", 0.6122, 0.2954, 0.8172], ["O", 0.8169, 0.2756, 0.8966], ["O", 0.3627, 0.8545, 0.6644], ["Ti", 0.8392, 0.8853, 0.5279], ["O", 0.9975, 0.803, 0.6412], ["O", 0.9714, 0.2887, 0.9606], ["O", 0.2781, 0.4104, 0.6104], ["O", 0.5111, 0.4745, 0.7584], ["O", 0.1232, 0.3692, 0.5489], ["Ti", 0.712, 0.721, 0.6813], ["O", 0.8003, 0.3554, 0.6356], ["Al", 0.0844, 0.9383, 0.9222], ["Ti", 0.2909, 0.3799, 0.5437], ["Al", 0.7166, 0.0174, 0.6901], ["O", 0.0661, 0.3569, 0.6553], ["O", 0.3381, 0.0416, 0.7218], ["Al", 0.8769, 0.8919, 0.6207], ["O", 0.6266, 0.1672, 0.8851], ["O", 0.9967, 0.0649, 0.9135], ["Ti", 0.6558, 0.4049, 0.7788], ["O", 0.947, 0.4602, 0.4893], ["Ti", 0.4774, 0.1064, 0.864], ["O", 0.9534, 0.6425, 0.7901], ["Ti", 0.6886, 0.4689, 0.6245], ["Ti", 0.9982, 0.6672, 0.5995], ["Ti", 0.4387, 0.988, 0.7677], ["Al", 0.6711, 0.2889, 0.9276], ["Ti", 0.5024, 0.6632, 0.7692], ["O", 0.1267, 0.6923, 0.5674], ["O", 0.8739, 0.7825, 0.5759], ["Al", 0.8932, 0.5093, 0.8198], ["O", 0.3702, 0.6265, 0.7344], ["Ti", 0.3376, 0.4429, 0.744], ["O", 0.5512, 0.4103, 0.6474], ["Ti", 0.1917, 0.4677, 0.6633], ["Ti", 0.9348, 0.452, 0.6592], ["Ti", 0.9669, 0.3969, 0.5445], ["Ti", 0.7969, 0.168, 0.5986], ["Ti", 0.5953, 0.3449, 0.533], ["O", 0.2792, 0.3577, 0.7869], ["O", 0.7234, 0.3029, 0.4958], ["O", 0.8725, 0.5336, 0.8749], ["O", 0.6323, 0.1925, 0.9752], ["O", 0.0037, 0.9653, 0.6984], ["O", 0.5466, 0.3886, 0.9157], ["O", 0.6257, 0.1238, 0.4572], ["O", 0.0678, 0.9823, 0.7854], ["O", 0.3106, 0.7368, 0.8915], ["O", 0.951, 0.973, 0.4966], ["O", 0.8965, 0.2584, 0.5636], ["Al", 0.0964, 0.5899, 0.7697], ["O", 0.1774, 0.5053, 0.7259], ["O", 0.156, 0.9285, 0.8703], ["O", 0.5754, 0.7185, 0.6481], ["O", 0.8651, 0.746, 0.7187], ["O", 0.1609, 0.6669, 0.995], ["O", 0.7628, 0.4293, 0.9543], ["O", 0.1163, 0.6227, 0.4627], ["O", 0.9867, 0.5676, 0.9517], ["O", 0.9265, 0.5175, 0.5848], ["O", 0.1253, 0.1216, 0.4669], ["O", 0.2777, 0.7781, 0.4925], ["Ti", 0.5617, 0.0245, 0.5556], ["O", 0.4487, 0.8088, 0.9652], ["Ti", 0.914, 0.4488, 0.9205], ["O", 0.8636, 0.0162, 0.5857], ["Ti", 0.8961, 0.3331, 0.7537], ["O", 0.6314, 0.6163, 0.4629], ["O", 0.28, 0.4501, 0.8684], ["O", 0.4085, 0.1648, 0.6429], ["O", 0.645, 0.1713, 0.5679], ["O", 0.7918, 0.0163, 0.7417], ["Ti", 0.2807, 0.6891, 0.5426], ["Al", 0.7419, 0.2301, 0.8453], ["Al", 0.9698, 0.2144, 0.9084], ["O", 0.6506, 0.6978, 0.7371], ["O", 0.7645, 0.8258, 0.8035], ["O", 0.3995, 0.7422, 0.5757], ["O", 0.0401, 0.3505, 0.8853], ["O", 0.8179, 0.0963, 0.8256], ["O", 0.6203, 0.6363, 0.9821], ["O", 0.2102, 0.6291, 0.8085], ["Ti", 0.2833, 0.7273, 0.6975], ["O", 0.3097, 0.5337, 0.5268], ["O", 0.1252, 0.1279, 0.9923], ["Ti", 0.413, 0.3272, 0.6323], ["O", 0.5626, 0.0087, 0.7058], ["Ti", 0.3891, 0.3647, 0.9191], ["Ti", 0.9672, 0.0468, 0.7456], ["Ti", 0.1601, 0.3576, 0.8369], ["O", 0.7835, 0.5878, 0.6539], ["O", 0.7469, 0.551, 0.7923], ["O", 0.5717, 0.0347, 0.8042]]}, "definitions": "The barrier for holes is the channel's valence edge less the insulator's, and that for electrons is the insulator's conduction edge less the channel's. By our own rule, the glass's valence edge passes over one filled level for every 20 anions, which in oxides usually puts it 0.2 to 0.7 eV under the highest, and with nitrogen can put it further. Its conduction edge passes over up to as many empty levels that are spread over fewer than ten atoms.", "notes_on_the_results": {"why_null": "Most of this design's stacks have no gap, so charge can cross their interfaces and pin the line-up. The mean barriers are left null, as are those of each stack with no gap."}, "run_times": ["r²SCAN and HSE06 on the channel's crystal in our DFT code (8 atoms): 120 s on 16 vCPUs (Intel Xeon).", "melt, quench and vibrations of the glass with PET-MAD, 6 runs (114 atoms): 1,011 to 3,259 s each on 4 vCPUs (AMD EPYC, Intel Xeon).", "r²SCAN relaxation of the glass in our DFT code, 6 runs (114 atoms): 155 to 1,145 s each on 16 vCPUs (AMD EPYC, Intel Xeon).", "levels of the glass in our DFT code, once with HSE06 and twice with dielectric-dependent PBE0, 6 runs (114 atoms): 428 to 789 s each on 16 vCPUs (AMD EPYC, Intel Xeon).", "melt and quench of the insulator on the channel with PET-MAD, 10 runs (218 atoms): 597 to 5,434 s each on 16 vCPUs (AMD EPYC, Intel Xeon).", "r²SCAN relaxation of the stack in our DFT code, 10 runs (218 atoms): 135 to 480 s each on 16 vCPUs (AMD EPYC, Intel Xeon)."]}